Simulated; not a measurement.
{"formula": "Rb3U2NpS6", "space_group": "C2/m", "property": "electric field gradients and quadrupole couplings", "method": {"name": "r²SCAN+rVV10", "program": "dft", "known_error": "In our tests on 74 crystals, none a known magnet or with a U, 83 quadrupole couplings lay typically 10% from the measured ones, but small ones can be far off, and in four salts with nearly degenerate d orbitals Fe's Mössbauer splittings were mostly 1.6 to 3 times too large."}, "notes": ["The gradients are for atoms at rest. Vzz is the tensor's principal value of largest size. A coupling is the size of eQVzz/h, for the isotope's tabulated quadrupole moment Q (Stone, IAEA, INDC(NDS)-0833, 2021). A site's number counts its element's sites in the structure's order.", "Spin–orbit coupling is left out, which can move the gradients at and beside U and Np. In our tests it moved some heavy elements' by next to nothing, and Bi's in Bi₂Se₃ by over half.", "The gradients are those of the magnetic state, whose order, uneven filling of the orbitals or slight distortion can give a site a gradient or an asymmetry that the structure's symmetry forbids. Where it makes a site's atoms differ, the largest is given. An NQR line leaves out the hyperfine field of that order, which would split it.", "The remaining notes are on the crystal's structure and ground state.", "A partly filled 5f shell has several states in r²SCAN, and a calculation can end in one that is up to 0.1 eV per atom above the lowest, with another gap and another ranking of the magnetic orders.", "The ground state's moments on uranium and neptunium are the spins alone, without the orbital moments that spin–orbit coupling brings. The real moments on uranium and neptunium, and their order, may be quite different, or they may vanish.", "r²SCAN puts the filled 5f levels of uranium and neptunium too high and the empty ones too low, which can close a gap, and then makes its magnetic order unreliable.", "r²SCAN+rVV10 can give a metal moments that are too large, or that the real one lacks, and can choose the wrong order."], "caution": "Some of these results are doubtful; see the notes after them.", "values": {"sites": {"Rb1": {"Vzz_1e21_V_per_m2": -5.81, "asymmetry": 0.01, "Vzz_axis": "at 46° to its shortest bond (to S)", "isotope": "87Rb", "quadrupole_coupling_size_MHz": 18.7, "highest_NQR_line_MHz": 9.37}, "Rb2": {"Vzz_1e21_V_per_m2": -5.77, "asymmetry": 0.03, "Vzz_axis": "at 46° to its shortest bond (to S)", "isotope": "87Rb", "quadrupole_coupling_size_MHz": 18.6, "highest_NQR_line_MHz": 9.31}, "U": {"Vzz_1e21_V_per_m2": null}, "Np": {"Vzz_1e21_V_per_m2": null}, "S1": {"Vzz_1e21_V_per_m2": 0.15, "asymmetry": 0.45, "isotope": "33S", "quadrupole_coupling_size_MHz": 0.259, "highest_NQR_line_MHz": 0.134}, "S2": {"Vzz_1e21_V_per_m2": -0.15, "asymmetry": 1.0, "isotope": "33S", "quadrupole_coupling_size_MHz": 0.245, "highest_NQR_line_MHz": 0.141}}}, "structure": {"cell": {"a": 7.175, "b": 12.427, "c": 8.018, "beta": 107.35}, "sites": [["Rb", "2a", 0, 0, 0], ["Rb", "4g", 0, 0.3336, 0], ["U", "4h", 0, 0.1667, 0.5], ["Np", "2d", 0, 0.5, 0.5], ["S", "4i", 0.2327, 0, 0.6988], ["S", "8j", 0.2331, 0.3332, 0.6989]], "relaxed_in": "r²SCAN+rVV10", "starting_structure": "a calculated one from the Alexandria database"}, "ground_state": {"method": "r²SCAN+rVV10", "program": "dft", "energy_above_hull_meV_per_atom": 0, "magnetic_order": "ferromagnetic", "kind_of_order_is_decided_in_this_method": false}, "notes_on_the_results": {"notes": ["In 10²¹ V/m², Vzz comes out as +8.04 (asymmetry 0.03) at U and +13.2 (asymmetry 0.26) at Np. That isn't given as a value, since the f shell may be partly filled, and this calculation can't be relied on for which of its orbitals are filled.", "At S1 and S2, a coarser mesh of k-points may change the gradient by up to a quarter, or by 0.04 × 10²¹ V/m² where it is small.", "Where the asymmetry is near 1, Vzz's sign and axis say little.", "The remaining notes are on the crystal's structure and ground state.", "The magnetic order is undecided, since the lowest states are too close to rank with confidence.", "The ground state's bands, in r²SCAN+rVV10, touch or overlap only slightly, and that functional can close a real gap.", "Spin–orbit coupling takes the ground state's density of states at the Fermi level from 0.11 to 0.18 per eV per atom."]}, "run_times": {"this_property": ["r²SCAN+rVV10 single point with electric field gradients, 2 runs (12 atoms, spin-polarised): 4.6 min (294 k-points) and 7.2 min (525 k-points) on 16 vCPUs (Intel Xeon)."]}}